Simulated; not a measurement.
{"material": "amorphous B₆₅Al₁₉Si₁₀Mg₆ oxide", "nominal_atomic_percent": {"Al": 7.54, "B": 25.79, "Mg": 2.38, "O": 60.32, "Si": 3.97}, "how_its_cells_were_made": "The learned potential PET-MAD-S 1.6 cooled 6 melts of about 99 atoms (starting temperature 3100 to 3600 K) at 84 to 100 K/ps, with its pressure corrected to DFT's, to 45% of their starting temperature, and then to 300 K in a few ps. VASP, in r²SCAN+rVV10 without spin, then relaxed each glass's atoms and volume at 0 K. Springs kept the hot anions from pairing. So fast a quench leaves more disorder than a real glass has, and the composition may really crystallise or unmix.", "caution": "Some of these results are doubtful; see the notes after them.", "cells": 6, "density": {"method": "The volume that VASP's r²SCAN+rVV10 gave after the learned potential's quench.", "known_error": "It was 4% from the measured density (root mean square) in 45 oxide glasses and dense films.", "g_per_cm3": 2.1}, "thermal_conductivity": {"method": "Calculated by the harmonic theory of Allen and Feldman, in r²SCAN+rVV10 without spin, by our plane-wave PAW DFT code. That relaxed each cell's atoms again at its volume, to 0.003 eV/Å, and found its force constants by perturbation theory, at 500 eV and Γ. They were interpolated to 4×4×4 wavevectors, with the long-ranged forces of the Born charges. A mode's diffusivity sums its couplings to the others by the heat flux, and we gave that sum's delta function a Gaussian's standard deviation of 1.8 to 1.9 meV, which is four spacings of the lower half of the modes. The modes have Bose–Einstein statistics, and the structure is frozen at every temperature. Anharmonicity, the long free paths of sound waves, any electrons' heat and a film's interfaces are left out.", "known_error": "It usually reads low, and it failed its check on films. For about 55 bulk oxide glasses at room temperature, it gave a median 0.8 of the measured value, and 0.65 to 1.1 for eight in ten. About a quarter of those were measured as diffusivities, which we multiplied by our own heat capacities. For 19 oxide and nitride films the median was 0.8 too, but that range was 0.5 to 1.6, and it predicted the changes between one laboratory's films no better than assuming none. In–Zn and In–Ga–Zn oxides read 0.45 to 0.75, and no oxide of Hf or Zr could be checked. Other temperatures are nearly unchecked, and the cold values can be much lower still, as Si₃N₄'s was at 100 K.", "numerical_tests": "In tests on three to fourteen oxide cells each, other k-points, a higher cutoff or HSE06 moved the value at 300 K by under 2%. Twice the atoms moved Al₂O₃'s by 2%, and SiO₂'s by −1 ± 8%. VASP's force constants, with our own sum, agreed within 3% in two cells.", "cautions": ["Some of these results are doubtful; see the notes after them."], "at_300_k_w_per_m_k": 0.667, "its_standard_error_over_the_cells": 0.02, "by_cell_at_300_k_w_per_m_k": {"1": 0.655, "2": 0.645, "3": 0.667, "4": 0.631, "5": 0.744, "6": 0.661}, "thermal_diffusivity_at_300_k_mm2_per_s": 0.373, "by_temperature_w_per_m_k": {"100 K": 0.332, "150 K": 0.452, "200 K": 0.542, "250 K": 0.612, "300 K": 0.667, "400 K": 0.75, "500 K": 0.807, "600 K": 0.848}, "notes_on_the_results": {"cautions": ["In cell 6, some interpolated modes away from Γ are imaginary, and are left out."]}}, "minimum_thermal_conductivity": {"method": "Cahill and Pohl's formula, for comparison, with the speeds of sound from Voigt's averages of VASP's r²SCAN+rVV10 elastic constants. For those a learned potential proposed how the ions follow a strain.", "known_error": "For about 75 oxides and nitrides, the value at 300 K was a median 1.0 times the measured one, and 0.7 to 1.6 for eight in ten. Such cells' Young's moduli average about a fifth under the measured ones, so the speeds are probably a tenth low.", "longitudinal_and_transverse_speeds_km_per_s": [4.92, 2.87], "at_300_k_w_per_m_k": 0.97, "at_high_temperature_w_per_m_k": 1.1}, "thermodynamics": {"method": "Our harmonic sums over the same r²SCAN+rVV10 modes of our DFT code, at constant volume.", "known_error": "They weren't checked against measurements. They leave out anharmonicity, expansion, the glass transition and the configurational entropy.", "heat_capacity_j_per_g_k": {"100 K": 0.323, "150 K": 0.482, "200 K": 0.623, "250 K": 0.746, "300 K": 0.852, "400 K": 1.02, "500 K": 1.14, "600 K": 1.23}, "vibrational_entropy_at_300_k_j_per_k_and_mole_of_atoms": 13.8, "zero_point_energy_mev_per_atom": 117.0}, "vibrations": {"method": "Our sums over the same harmonic r²SCAN+rVV10 modes and Allen–Feldman diffusivities of our DFT code, with the cells pooled. A participation ratio is 1 where all atoms share a mode's energy equally.", "known_error": "They weren't checked against measurements. In four cells of various glasses, VASP's wavenumbers agreed within about 5 cm⁻¹ (root mean square). So small a cell describes the lowest band poorly, and overstates a localised mode's participation ratio.", "columns": ["per cent of the modes", "their mean diffusivity in mm²/s", "per cent of the conductivity at 300 K", "their mean participation ratio at Γ", "per cent of the infrared intensity at Γ, by the Born charges of every cell"], "by_wavenumber_per_cm": {"0 to 100": [7.1, 0.62, 21.3, 0.4, 0.1], "100 to 200": [11.9, 0.464, 25.6, 0.38, 0.4], "200 to 300": [10.0, 0.394, 17.1, 0.37, 1.1], "300 to 400": [8.7, 0.362, 12.1, 0.36, 2.3], "400 to 500": [7.8, 0.322, 8.4, 0.39, 3.3], "500 to 600": [7.3, 0.238, 4.9, 0.35, 3.3], "600 to 700": [10.2, 0.199, 4.6, 0.26, 5.9], "700 to 800": [7.0, 0.21, 2.7, 0.29, 4.5], "800 to 900": [4.3, 0.182, 1.1, 0.22, 4.6], "900 to 1000": [3.5, 0.153, 0.6, 0.2, 4.8], "1000 to 1100": [3.6, 0.112, 0.3, 0.16, 6.1], "1100 to 1200": [3.0, 0.098, 0.2, 0.13, 8.9], "1200 to 1300": [3.8, 0.197, 0.3, 0.13, 16.0], "1300 to 1400": [4.2, 0.232, 0.3, 0.17, 15.1], "1400 to 1500": [4.3, 0.292, 0.3, 0.15, 15.6], "1500 to 1600": [2.7, 0.308, 0.1, 0.12, 6.5], "1600 to 1700": [0.3, 0.101, 0.0, 0.04, 0.7], "2000 to 2100": [0.1, 0.037, 0.0, 0.02, 0.5]}}, "dielectric_response": {"method": "Perturbation theory in r²SCAN+rVV10 by our DFT code, on a shifted 2×2×2 mesh, with the ions' part from the harmonic modes at Γ. One soft mode can dominate that part in a cell, so these are medians over every cell.", "known_error": "These weren't themselves checked against measurements. In 356 oxide cells both constants were a median 2% above those of a method in VASP, whose static constant erred by about 25% against measured oxides. That one was 1.6 to 1.8 times too high for five of nine films with much La or Zr, and only 0.4 to 0.6 of the four highest measured constants, those of Nb₂O₅, SrTa₂O₆, LaLuO₃ and a bismuth borate.", "electronic_dielectric_constant": 2.22, "static_dielectric_constant": 4.24, "mean_born_charges_e": {"Al": 2.73, "B": 2.18, "Mg": 2.04, "O": -1.56, "Si": 3.18}}, "notes_on_the_results": {"caution": ["In these cells, as last relaxed in r²SCAN+rVV10 by our DFT code, boron has only two neighbours within 2 Å at 2 of 153 sites. The learned potential's fast quench often leaves such atoms, which a real glass needn't have. In r²SCAN+rVV10, cells with them typically have a harmonic mode at 1,800 to 2,100 cm⁻¹, which cells without them lack."]}, "run_times": ["r²SCAN+rVV10 relaxation, perturbation theory with a field and Allen–Feldman sums in our DFT code, 6 runs (96 to 101 atoms): 320 to 429 s each on 16 vCPUs (AMD EPYC)."]}